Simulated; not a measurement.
{"what": "The least recoil energy that knocks ZrF off a surface, as in sputtering and in the ion step of plasma atomic layer etching", "surface": "bare monoclinic ZrO₂(-111), then modified (O replaced by 2 F: 1 in the cell, or 0.8 per nm²)", "kick": "It's given to the group ZrF, led by its Zr, with ligands that it shared with its neighbours, along the outward normal. All its atoms get the same velocity, whereas a real collision usually hits one. Of a recoil of the Zr alone, only 83% would be the motion of the group as a whole, so its threshold could be quite different.", "series": "Other records change the material, its ending, the modifier, its coverage, the kicked atoms or the angle.", "method": "Born–Oppenheimer molecular dynamics in plane-wave PAW DFT, with r²SCAN in VASP, a cutoff of 400 eV and no dipole correction. It has Γ alone, Gaussian smearing of 0.08 eV, whose free energy it follows, and the PAW files F, O and Zr_sv.", "search": "The kicked atoms are given one common velocity, and the rest start still, at 0 K. Velocity Verlet moves them on VASP's forces, with no thermostat and a time step that keeps each move under about 0.1 Å. As bonds stretch, the electrons are solved again from spin-polarised starts, and a lower state is taken. A trial near the threshold then goes back to about where that state became the lower. The energy that it still gains is added to the outward motion of the kicked atoms and their ligands. A trial ends once the leading atom has turned back, or has come clear, with whatever it carries, by 2.5 Å more than the covalent radii's sum and at least 4 Å, or by 0.8 Å less once it's over the whole slab and pulled by under 0.2 eV/Å. One that does neither in 1.6 ps or 700 steps, or that nears the slab's next image, counts as not leaving. One that is clear counts as leaving if it has energy to spare. That is its kinetic energy along the normal, less the binding that remains and the numerical drift of the total energy, of which a hot molecule, or one with atoms that weren't kicked, is charged only its rise's share. The binding comes from the slab and the fragment calculated apart, each neutral and as it stands. Kicks are tried until one that takes it off and one that doesn't lie within 6%. That assumes that a stronger kick never does less, which can fail where the atom runs into others or can take them with it. Where that seemed likely, a weaker kick was tried too.", "limits": "This is one site and one direction, and counts only the first flight. What leaves is taken to be neutral, and the electrons stay in their lowest state that was found. Their total spin is free to change, which a real flight may be too quick for, and would then cost more. There are no vibrations, which would spread the threshold, and no spin–orbit coupling, which would lower it for a heavy open-shell atom. It isn't the ion energy at which sputtering begins, since an ion passes on only part of its energy, and that has to be turned outwards.", "check_against_measurements": "Three thresholds in r²SCAN were checked against electron-beam damage. A threshold's largest part is the energy to free an atom, which was checked by 24 elements' cohesive energies, without zero-point or spin–orbit terms. In r²SCAN those are a mean of 0.36 eV (6%) off, and the differences between elements 0.51 eV (25%), of which 94% have the right sign. The three thresholds meet the marks that were set beforehand, and those differences miss theirs, of 20%. Neither check has a surface of this sort, so it's unchecked.", "slab": "Zr₃₆F₂O₇₁, over 133 Å². The slab was cut from the bulk crystal, with 3 trilayers, of which the lowest is held. Its back is bare and relaxed. The modified layer is the lowest, in r²SCAN+rVV10 in our DFT code, of those that learned potentials proposed after 5,772 trial structures. A plasma leaves a layer that is less ordered, and often thicker. Its lattice is r²SCAN+rVV10's, from our DFT code. Its free atoms were relaxed in r²SCAN in VASP, to a largest force of 0.04 eV/Å.", "threshold_in_r²SCAN": {"eV": 20.4, "between_eV": [20.01, 21.11], "found": "where the spare energy vanishes, by interpolation", "the_Zr_leaves_just_above_it_as": "ZrF₂O", "note": "After a kick of 20.01 eV, ZrF₂O comes clear, but too slowly along the normal to get away. It then still has 1.1 eV of sideways motion, and wasn't followed further, so it might bounce off, and a kick under this threshold remove it in the end."}, "the_kicked_atoms": {"about": "In r²SCAN, before the kick. Bonds are judged by distance, up to 1.25 times the covalent radii's sum, but none is counted between a compound's cations, and only one for an H on a non-metal. Bader's charges scatter by about 0.1 e between like atoms.", "kicked_mass_Da": 110.2, "depth_of_the_Zr_under_the_highest_atom_Å": 1.15, "bonds_to_the_rest_Å": {"Zr–O": [2.02, 2.09, 2.16, 2.18, 2.19], "Zr–F": [2.78], "F–Zr": [2.16]}, "bonds_within_the_group_Å": {"Zr–F": [2.17]}, "Bader_charges_e": {"the_kicked_Zr": 2.69, "the_whole_group": 1.91, "mean_of_the_atoms_that_hold_it": {"F": -0.78, "O": -1.31, "Zr": 2.67}}, "the_slab's_gap_on_these_k_points_eV": 4.15}, "frozen_removal_energy": {"about": "The energy to take the kicked atoms far away with every atom frozen, theirs and the slab's, as single points on the r²SCAN structure. The slab and the free atoms are each neutral, and each the lowest that a few starting spins led to. The other methods start from r²SCAN's electronic states, and only rVV10 has long-range dispersion. Nothing relaxes, so it's more than a desorption energy.", "eV": {"r²SCAN": 20.87, "r²SCAN+rVV10": 21.27, "PBEsol": 20.99, "RPBE": 18.62, "HSE06": 21.09}, "the_methods": "agree that it costs energy", "spread_eV": 2.65, "spread_%_of_r²SCAN's": 12.7, "moments_in_r²SCAN_μB": {"free ZrF": 3, "the slab that is left": 3.0}}, "trials_in_r²SCAN": [{"kick_eV": 20.01, "outcome": "ZrF₂O comes clear, but would fall back", "after_fs": 348, "steps_calculated": 175, "highest_rise_of_the_group's_centre_Å": 4.74, "drift_of_the_total_energy_%_of_the_kick": 3.3}, {"kick_eV": 21.11, "outcome": "ZrF₂O leaves", "after_fs": 326, "steps_calculated": 175, "highest_rise_of_the_group's_centre_Å": 5.33, "binding_that_remains_eV": 0.03, "spare_eV": 0.33, "drift_of_the_total_energy_%_of_the_kick": 3.2}, {"kick_eV": 22.27, "outcome": "ZrF₂O leaves", "after_fs": 214, "steps_calculated": 127, "highest_rise_of_the_group's_centre_Å": 4.86, "kinetic_energy_along_the_normal_eV": 1.11, "binding_that_remains_eV": 0.26, "spare_eV": 0.64, "drift_of_the_total_energy_%_of_the_kick": 2.1}, {"kick_eV": 27.11, "outcome": "ZrF₂O leaves", "after_fs": 156, "steps_calculated": 104, "highest_rise_of_the_group's_centre_Å": 5.11, "kinetic_energy_along_the_normal_eV": 3.45, "binding_that_remains_eV": 0.21, "spare_eV": 2.99, "drift_of_the_total_energy_%_of_the_kick": 1.7}, {"kick_eV": 29.52, "outcome": "ZrF₂O leaves", "after_fs": 146, "steps_calculated": 104, "highest_rise_of_the_group's_centre_Å": 5.29, "kinetic_energy_along_the_normal_eV": 4.58, "binding_that_remains_eV": 0.26, "spare_eV": 4.15, "drift_of_the_total_energy_%_of_the_kick": 1.0}], "the_slowest_flight_that_left": {"about": "In r²SCAN, after the kick of 21.11 eV. The rise, the kinetic energy and the pull are along the normal, for the centre of mass of the kicked atoms with any ligands that hung on them, less any that have broken away. Their moment is that within the PAW spheres, which hold only part of it.", "columns": ["fs", "rise_Å", "kinetic_energy_eV", "the_cell's_potential_energy_eV", "pull_back_eV_per_Å", "moment_μB"], "rows": [[8.81, 0.53, 19.2, 1.83, 5.81, 0.0], [18.42, 1.06, 15.69, 4.64, 7.2, 0.0], [29.01, 1.58, 11.84, 7.01, 7.56, 0.0], [39.51, 2.02, 8.44, 9.3, 7.89, 0.0], [55.5, 2.54, 4.2, 10.67, 7.82, 0.0], [75.87, 3.0, 2.46, 11.42, 0.83, 0.0], [105.12, 3.5, 1.06, 12.4, 0.91, 0.0], [148.75, 4.02, 0.52, 13.56, 2.45, 0.0], [211.45, 4.51, 0.55, 13.11, -0.77, 0.0], [289.43, 5.01, 0.38, 13.5, 5.42, 0.0]], "hardest_pull_eV_per_Å": 8.23, "at_a_rise_of_Å": 2.36, "as_ZrF₂O_comes_clear": {"angle_from_the_normal_deg": 54, "kinetic_energy_of_its_sideways_motion_eV": 1.09, "kinetic_energy_of_its_rotation_and_vibration_eV": 2.77, "kinetic_energy_of_the_slab_eV": 3.52, "largest_move_of_an_atom_of_the_slab_Å": 1.31}}, "tests_of_the_method": {"The frozen removal energy in r²SCAN on a shifted 2×2 mesh": {"eV": 20.91, "difference_eV": 0.04, "difference_%": 0.2}}, "structure": {"about": "In Å, with atoms counted from 0.", "cell": [[11.97, 0.0, 0.0], [-4.981, 11.115, 0.0], [0.0, 0.0, 23.0]], "symbols": ["O", "O", "O", "O", "O", "O", "O", "O", "O", "Zr", "Zr", "Zr", "O", "O", "O", "Zr", "Zr", "Zr", "Zr", "Zr", "Zr", "O", "O", "O", "Zr", "Zr", "Zr", "O", "O", "O", "O", "O", "O", "O", "O", "O", "O", "O", "O", "O", "O", "O", "O", "O", "O", "Zr", "Zr", "Zr", "O", "O", "O", "Zr", "Zr", "Zr", "Zr", "Zr", "Zr", "O", "O", "O", "Zr", "Zr", "Zr", "O", "O", "O", "O", "O", "O", "O", "O", "O", "O", "O", "O", "O", "O", "O", "O", "O", "O", "Zr", "Zr", "Zr", "O", "O", "O", "Zr", "Zr", "Zr", "Zr", "Zr", "Zr", "O", "O", "O", "Zr", "Zr", "Zr", "O", "O", "O", "O", "O", "O", "O", "O", "F", "F"], "positions": [[-3.298, 10.642, 2.0], [2.352, 6.937, 2.0], [8.003, 3.232, 2.0], [5.032, 4.147, 2.446], [10.682, 0.442, 2.446], [-0.619, 7.852, 2.446], [4.436, 0.532, 2.537], [5.106, 7.942, 2.537], [-1.214, 4.237, 2.537], [-1.773, 9.757, 2.899], [3.877, 6.052, 2.899], [9.528, 2.347, 2.899], [2.582, 4.364, 2.926], [8.232, 0.659, 2.926], [-3.069, 8.069, 2.926], [3.832, 2.599, 3.155], [4.501, 10.009, 3.155], [-1.819, 6.304, 3.155], [0.657, 3.833, 3.431], [6.307, 0.128, 3.431], [6.976, 7.538, 3.431], [1.8, 2.027, 3.142], [2.47, 9.437, 3.142], [8.12, 5.732, 3.142], [0.589, 0.353, 3.428], [1.258, 7.762, 3.428], [6.909, 4.058, 3.428], [5.876, 2.143, 3.948], [6.546, 9.553, 3.948], [0.226, 5.848, 3.948], [0.108, 9.667, 4.149], [5.758, 5.962, 4.149], [-0.562, 2.257, 4.149], [-2.708, 10.508, 4.498], [2.943, 6.803, 4.498], [8.593, 3.098, 4.498], [3.778, 2.977, 5.133], [4.443, 10.38, 5.154], [-1.87, 6.674, 5.148], [1.044, 3.92, 5.52], [6.702, 0.215, 5.524], [7.367, 7.636, 5.52], [0.25, 0.312, 5.743], [0.926, 7.73, 5.746], [6.553, 4.013, 5.745], [5.556, 2.07, 6.065], [6.204, 9.493, 6.055], [-0.109, 5.781, 6.054], [4.25, 0.464, 6.164], [4.917, 7.887, 6.189], [-1.395, 4.182, 6.212], [0.397, 9.714, 6.302], [6.058, 6.008, 6.319], [-0.295, 2.309, 6.312], [-2.671, 11.002, 6.496], [2.974, 7.331, 6.532], [8.595, 3.609, 6.521], [-1.554, 9.137, 6.626], [4.108, 5.432, 6.659], [9.746, 1.729, 6.601], [2.808, 3.848, 6.743], [8.444, 0.155, 6.808], [-2.86, 7.528, 6.783], [1.767, 1.885, 7.097], [2.453, 9.318, 7.117], [8.108, 5.604, 7.075], [1.652, 5.701, 7.305], [7.306, 1.989, 7.316], [-3.996, 9.397, 7.318], [4.47, 2.842, 7.651], [5.249, 10.366, 7.696], [-1.066, 6.659, 7.684], [0.44, 10.282, 8.331], [6.126, 6.643, 8.316], [-0.228, 2.812, 8.376], [-2.373, 11.084, 8.646], [3.271, 7.364, 8.679], [9.004, 3.645, 8.622], [2.46, 3.764, 8.865], [8.132, 0.113, 8.931], [-3.172, 7.467, 8.895], [1.537, 1.784, 9.261], [2.137, 9.283, 9.404], [7.744, 5.525, 9.446], [0.294, 0.207, 9.72], [0.914, 7.596, 9.688], [6.437, 3.956, 9.171], [2.034, 5.777, 9.391], [7.704, 2.153, 9.508], [-3.59, 9.482, 9.399], [4.521, 3.358, 9.614], [5.225, 10.738, 9.678], [-1.108, 7.028, 9.662], [5.782, 1.644, 10.008], [6.483, 8.969, 9.98], [0.136, 5.21, 9.949], [-0.479, 11.003, 9.946], [5.147, 7.292, 9.914], [-1.311, 3.577, 9.903], [-1.716, 9.115, 10.283], [3.908, 5.371, 10.272], [9.773, 1.627, 10.208], [3.295, 1.76, 10.353], [4.005, 9.18, 10.375], [-2.287, 5.491, 10.331], [1.032, 10.111, 10.838], [6.612, 6.305, 10.842], [8.135, 3.457, 11.053], [0.413, 2.681, 10.873]], "held_atoms": [0, 1, 2, 3, 4, 5, 6, 7, 8, 9, 10, 11, 12, 13, 14, 15, 16, 17, 18, 19, 20, 21, 22, 23, 24, 25, 26, 27, 28, 29, 30, 31, 32, 33, 34, 35], "kicked_atoms": [98, 108], "direction_of_the_kick": [0, 0, 1], "moves_of_over_0.2_Å_by_the_end_of_the_trial_at_21.11_eV": {"O 49": [0.16, 0.05, 0.37], "O 50": [0.01, -0.04, 0.31], "O 58": [0.02, 0.12, -0.18], "O 63": [0.27, 0.01, -0.12], "O 64": [0.06, 0.03, 0.19], "O 65": [0.0, 0.01, -0.48], "O 69": [0.09, 0.3, 0.01], "O 72": [-0.19, -0.52, 0.01], "O 73": [-0.13, -0.75, 0.16], "O 74": [-0.04, -0.81, 0.1], "O 76": [-0.13, -0.18, -0.05], "O 77": [-0.78, 0.07, -0.07], "O 78": [-0.18, -0.16, -0.05], "O 79": [0.46, 0.37, 0.62], "Zr 81": [-0.04, -0.22, 0.0], "Zr 82": [-0.1, -0.28, 0.02], "Zr 83": [-0.17, -0.22, 0.43], "O 84": [0.1, -0.29, 0.41], "O 85": [0.15, -0.08, 0.26], "O 86": [-0.07, -0.45, 1.23], "Zr 88": [-0.32, -0.12, -0.19], "Zr 90": [-0.21, -0.16, 0.03], "Zr 91": [0.16, -0.34, -0.07], "Zr 92": [-0.05, -0.37, -0.11], "O 93": [-0.32, -0.34, -0.7], "O 94": [-0.04, -0.31, -0.6], "O 95": [-0.06, -0.1, -0.38], "Zr 96": [-0.13, -0.33, -0.08], "Zr 97": [-0.07, -0.21, -0.1], "Zr 98": [-2.74, 1.67, 5.84], "O 99": [-0.1, -0.24, 0.09], "O 101": [-3.05, 4.1, 6.55], "O 102": [-0.17, -0.04, 0.12], "O 103": [0.09, -0.2, -0.09], "O 104": [-0.21, -0.02, 0.24], "O 105": [-0.15, -0.18, 0.05], "O 106": [-0.09, 0.16, 0.16], "F 107": [1.54, 2.56, 5.23], "F 108": [-4.83, 1.72, 2.93]}}, "run_times": ["r²SCAN relaxation in VASP (109 atoms): 953 s on 32 vCPUs (AMD EPYC).", "single point in VASP (r²SCAN), 9 runs (105 to 109 atoms): 146 to 2,221 s each on 32 vCPUs (AMD EPYC, Intel Xeon).", "single points of a free atom or molecule in VASP, in several spin states (r²SCAN), 6 runs (2 to 4 atoms): 106 to 480 s each on 16 vCPUs (AMD EPYC, Intel Xeon).", "a leg of a r²SCAN trajectory in VASP, 20 runs (109 atoms): 407 to 5,083 s each on 32 vCPUs (AMD EPYC, Intel Xeon).", "single points in VASP (r²SCAN, r²SCAN+rVV10, PBEsol, RPBE), 2 runs (107 to 109 atoms): 420 to 519 s each on 32 vCPUs (AMD EPYC, Intel Xeon).", "single points of a free atom or molecule in VASP, in several spin states (r²SCAN, r²SCAN+rVV10, PBEsol, RPBE) (2 atoms): 524 s on 16 vCPUs (AMD EPYC).", "r²SCAN single point in VASP, with Bader's charges by critic2 (109 atoms): 203 s on 32 vCPUs (AMD EPYC).", "single points in VASP (r²SCAN, HSE06), 2 runs (107 to 109 atoms): 1,190 to 4,000 s each on 32 vCPUs (AMD EPYC, Intel Xeon).", "single points of a free atom or molecule in VASP, in several spin states (r²SCAN, HSE06) (2 atoms): 423 s on 16 vCPUs (AMD EPYC)."]}